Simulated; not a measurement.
{"series": "Thermal ALD from NiCl2 and Al(N(CH3)2)3 and then H2", "what_changes": "the film or its face", "about": "These values are gathered from the members' own records, and the series may have further members that aren't given here. A pair of members is compared in the methods that have both. The methods disagree on it if two put it in opposite orders, each by more than any stated margin, and it's otherwise too close to tell if one is within that margin. Signs are counted likewise. A percentage is null where the mean size is within the margin. Agreement between methods doesn't show that they're right.", "quantities": [{"quantity": "the lowest temperature at which the film grows, limited or not, in K", "methods_and_checks": ["Our own mean-field simulations of thermal ALD on one face of the film, every 25 °C from 50 to 650 °C, with rate constants from plane-wave DFT: rev-vdW-DF2's structures and vibrations, and each functional's single points. Doses are 10 Pa of the precursor for 2 s and 100 Pa of each co-reactant for 10 s. optB88-vdW is close kin to rev-vdW-DF2, and RPBE has no dispersion, which can give a molecule a false barrier to landing. The model has only the film's own surface and buries free carbon only where a quantity says so, so it can miss the decomposition that ends a real window. It assumes that by-products never return, so that an uphill cycle can run, that a dose of Si or B limits itself, and that just one layer of a compound film can react in a cycle, and mixes freely. It also assumes that H and a co-reactant's own species don't crowd the precursor's, though in DFT's layers they do. Many windows rest on that, so a note gives rev-vdW-DF2's value with shared crowding where it differs. Each cycle has its own list of steps, whose choice can change a carbon-bearing precursor's growth hundreds of times, and decide whether there is any. A full layer can jam, since a step's products need their whole size in it, which can give a false lack of growth. Growth can be very sensitive to those sizes: making one residue 7% smaller cut one cycle's a hundredfold, and giving fragments that differ only in H their own sizes, in place of one, moved some onsets by over 200 K, in several functionals alike. Growth counts as the film's where it's near its composition, the precursor doesn't go on depositing with its residues, and no one foreign solid stays favoured, with over one atom a nm² of its foreign elements on the face, through all the doses (in unlimited growth, the precursor's) of the last cycle, or of most of the last ones where they swing. One usually is after some dose, so a real film may be impure. Growth doesn't count as self-limited where a longer dose of the precursor, or of a co-reactant with Al or Zn, was found to raise the deposit steeply, to several layers. All four functionals put every checked deposition from a halide, a carbonyl or RuO4 too far uphill, by about half of its enthalpy's mean size, so a lack of growth, or etching, may be false even where they agree. This model missed our pass mark against published processes (70% of each outcome right, and temperatures within 50 K, better than guessing their median and 75% in order). So did an earlier version, whose cases guided its changes. It ran at its own doses, on flat faces, and is fitted to no case, but wasn't built blind to any. Growth counted, self-limited or not, at any temperature that the paper tried, unless one foreign solid stayed favoured. The figures are rev-vdW-DF2's. Its new cases are too few for a pass. Of 6 processes that grew the metal, it grew it in 3, but all of those are just old cases with one more dose. In 6 that grew an oxide or a nitride, it grew no metal, but nothing else either. For 7 precursors, its temperatures of decomposition were a mean 219 K from the published ones (42% of the absolute temperature; +162 K with its sign), or 120 K (23%; +40 K) if their carbon can become graphite, against 85 K for guessing their median. Many of the published ones are only upper bounds, and one is disputed. On the old cases, which are no test of the changes, it grew the metal in 19 of the 24 that did (RPBE in 4, and rev-vdW-DF2 in 2 if every adsorbate crowds every other), and wrongly in 3 of the 11 that didn't. It was off by 78 K (16%; +58 K) in 18 lowest reported temperatures of growth, against 47 K for guessing, and by 267 K (50%; +255 K) in 8 of decomposition, or 126 K (24%; +37 K) with graphite, against 86 K. Temperatures outside 50 to 650 °C count as those ends, and without graphite 9 of the 15 precursors didn't decompose below 650 °C. Most of the processes that grew the metal burn the ligands of Ru, Rh or Ir, and none confirms the model's growth from a chloride, or of a silicide or an aluminide. The model also missed our pass mark on published processes for Co, Cu, Ni, Pt, W and four nitrides, with no silicide or aluminide among them. They were listed beforehand, but the model was then changed after runs on closely related cycles, and a few weren't calculated. In rev-vdW-DF2 it grew the metal in 13 of 15 that did (7 if every adsorbate crowds every other, and 4 in RPBE), though two of those were only a Cu precursor's own decomposition. The count stayed at 13 until more of nitrogen's steps were added, which made it 14, but that came after these results had been seen, so the gain is no test. It grew the metal in just 2 of 12 more that had been set aside as poorer tests. It grew a conducting nitride in 2 of 10 that did, and only from 450 °C. Of 28 that gave an oxide, another nitride or nothing, it wrongly grew the conductor in 11 (4 with that crowding), and nothing in 14. With O₂ or O₃ as the only co-reactant, all 12 processes of Co, Cu, Ni and W really gave oxides, but it gave the metal in 7. It was off by a mean 122 K (23% of the absolute temperature; +89 K with its sign) in 11 lowest reported temperatures of growth, most of all on the nitrides, against 79 K for guessing their median. In 11 temperatures of decomposition, many only bounds and none on Cu or Ni, it was off by 264 K (51%; +264 K), or 135 K (26%; +84 K) with graphite, against 66 K. Those figures count as 650 °C the 2 that didn't grow below that, and the 7 that didn't decompose (1 with graphite)."], "members": [{"member": "NiAl(100)", "note": "None up to 923 K in rev-vdW-DF2, r²SCAN+rVV10 and optB88-vdW. The cycles already deposit from 448 K in rev-vdW-DF2 (solid C), 498 K in r²SCAN+rVV10 (solid C) and 473 K in optB88-vdW (solid C), and only the favouring of that solid keeps this from counting. How much of it would form wasn't calculated. For this halide the functionals may err downhill. rev-vdW-DF2's enthalpy of NiCl2(g) → Ni(s) + Cl2(g) at 25 °C is 0.29 eV, 63% under CCSD(T)'s 0.78 (which uses the metal's measured sublimation), and optB88-vdW's is near it. So their growth, above all by the precursor alone, may be false or begin too cold. Any metal from the precursor by itself grows at this compound face's rates, though it would soon cover the face, so such growth may be false. In rev-vdW-DF2 NiCl2's dose is over 10,000 times its vapour pressure at 50 to 275 °C, so it would probably just condense there. The model doesn't let it, so any growth there may be false. In rev-vdW-DF2 at 200 to 250 and 300 to 400 °C a dose converts or removes nearly all of the main solid in the one layer within reach, so with a deeper reach it might go on. Near or below the simulated amounts of C* and N*, DFT's layers rebuild the face or react, so their saturation is unsure, and a real face may go on reacting.", "RPBE": 373.0}, {"member": "NiAl(110)", "note": "None up to 923 K in rev-vdW-DF2 and optB88-vdW. The cycles already deposit from 448 K in rev-vdW-DF2 (solid C), 523 K in r²SCAN+rVV10 (solid AlN) and 448 K in optB88-vdW (solid C), and only the favouring of that solid keeps this from counting. How much of it would form wasn't calculated. For this halide the functionals may err downhill. rev-vdW-DF2's enthalpy of NiCl2(g) → Ni(s) + Cl2(g) at 25 °C is 0.29 eV, 63% under CCSD(T)'s 0.78 (which uses the metal's measured sublimation), and optB88-vdW's is near it. So their growth, above all by the precursor alone, may be false or begin too cold. Any metal from the precursor by itself grows at this compound face's rates, though it would soon cover the face, so such growth may be false. In rev-vdW-DF2 NiCl2's dose is over 10,000 times its vapour pressure at 50 to 275 °C, so it would probably just condense there. The model doesn't let it, so any growth there may be false. At 125 and 175 to 200 °C in r²SCAN+rVV10; 100 °C in optB88-vdW the cycles don't settle, but swing, and their mean is given. Such swings need the model's uniform layer, and may not be real. In rev-vdW-DF2 at 150 and 200 to 400 °C a dose converts or removes nearly all of the main solid in the one layer within reach, so with a deeper reach it might go on.", "r²SCAN+rVV10": 573.0, "RPBE": 723.0}, {"member": "Ni₂Al₃(10-11)", "note": "None up to 923 K in rev-vdW-DF2, r²SCAN+rVV10, optB88-vdW and RPBE. The cycles already deposit from 598 K in RPBE (solid C), and only the favouring of that solid keeps this from counting. How much of it would form wasn't calculated. For this halide the functionals may err downhill. rev-vdW-DF2's enthalpy of NiCl2(g) → Ni(s) + Cl2(g) at 25 °C is 0.29 eV, 63% under CCSD(T)'s 0.78 (which uses the metal's measured sublimation), and optB88-vdW's is near it. So their growth, above all by the precursor alone, may be false or begin too cold. Any metal from the precursor by itself grows at this compound face's rates, though it would soon cover the face, so such growth may be false. In rev-vdW-DF2 NiCl2's dose is over 10,000 times its vapour pressure at 50 to 275 °C, so it would probably just condense there. The model doesn't let it, so any growth there may be false. At 400 °C in RPBE the cycles don't settle, but swing, and their mean is given. Such swings need the model's uniform layer, and may not be real."}]}, {"quantity": "the lowest temperature at which the precursor by itself goes on depositing its metal, or a carbide, nitride, oxide or phosphide of it, in K", "methods_and_checks": ["Our own mean-field simulations of thermal ALD on one face of the film, every 25 °C from 50 to 650 °C, with rate constants from plane-wave DFT: rev-vdW-DF2's structures and vibrations, and each functional's single points. Doses are 10 Pa of the precursor for 2 s and 100 Pa of each co-reactant for 10 s. optB88-vdW is close kin to rev-vdW-DF2, and RPBE has no dispersion, which can give a molecule a false barrier to landing. The model has only the film's own surface and buries free carbon only where a quantity says so, so it can miss the decomposition that ends a real window. It assumes that by-products never return, so that an uphill cycle can run, that a dose of Si or B limits itself, and that just one layer of a compound film can react in a cycle, and mixes freely. It also assumes that H and a co-reactant's own species don't crowd the precursor's, though in DFT's layers they do. Many windows rest on that, so a note gives rev-vdW-DF2's value with shared crowding where it differs. Each cycle has its own list of steps, whose choice can change a carbon-bearing precursor's growth hundreds of times, and decide whether there is any. A full layer can jam, since a step's products need their whole size in it, which can give a false lack of growth. Growth can be very sensitive to those sizes: making one residue 7% smaller cut one cycle's a hundredfold, and giving fragments that differ only in H their own sizes, in place of one, moved some onsets by over 200 K, in several functionals alike. Growth counts as the film's where it's near its composition, the precursor doesn't go on depositing with its residues, and no one foreign solid stays favoured, with over one atom a nm² of its foreign elements on the face, through all the doses (in unlimited growth, the precursor's) of the last cycle, or of most of the last ones where they swing. One usually is after some dose, so a real film may be impure. Growth doesn't count as self-limited where a longer dose of the precursor, or of a co-reactant with Al or Zn, was found to raise the deposit steeply, to several layers. All four functionals put every checked deposition from a halide, a carbonyl or RuO4 too far uphill, by about half of its enthalpy's mean size, so a lack of growth, or etching, may be false even where they agree. This model missed our pass mark against published processes (70% of each outcome right, and temperatures within 50 K, better than guessing their median and 75% in order). So did an earlier version, whose cases guided its changes. It ran at its own doses, on flat faces, and is fitted to no case, but wasn't built blind to any. Growth counted, self-limited or not, at any temperature that the paper tried, unless one foreign solid stayed favoured. The figures are rev-vdW-DF2's. Its new cases are too few for a pass. Of 6 processes that grew the metal, it grew it in 3, but all of those are just old cases with one more dose. In 6 that grew an oxide or a nitride, it grew no metal, but nothing else either. For 7 precursors, its temperatures of decomposition were a mean 219 K from the published ones (42% of the absolute temperature; +162 K with its sign), or 120 K (23%; +40 K) if their carbon can become graphite, against 85 K for guessing their median. Many of the published ones are only upper bounds, and one is disputed. On the old cases, which are no test of the changes, it grew the metal in 19 of the 24 that did (RPBE in 4, and rev-vdW-DF2 in 2 if every adsorbate crowds every other), and wrongly in 3 of the 11 that didn't. It was off by 78 K (16%; +58 K) in 18 lowest reported temperatures of growth, against 47 K for guessing, and by 267 K (50%; +255 K) in 8 of decomposition, or 126 K (24%; +37 K) with graphite, against 86 K. Temperatures outside 50 to 650 °C count as those ends, and without graphite 9 of the 15 precursors didn't decompose below 650 °C. Most of the processes that grew the metal burn the ligands of Ru, Rh or Ir, and none confirms the model's growth from a chloride, or of a silicide or an aluminide. The model also missed our pass mark on published processes for Co, Cu, Ni, Pt, W and four nitrides, with no silicide or aluminide among them. They were listed beforehand, but the model was then changed after runs on closely related cycles, and a few weren't calculated. In rev-vdW-DF2 it grew the metal in 13 of 15 that did (7 if every adsorbate crowds every other, and 4 in RPBE), though two of those were only a Cu precursor's own decomposition. The count stayed at 13 until more of nitrogen's steps were added, which made it 14, but that came after these results had been seen, so the gain is no test. It grew the metal in just 2 of 12 more that had been set aside as poorer tests. It grew a conducting nitride in 2 of 10 that did, and only from 450 °C. Of 28 that gave an oxide, another nitride or nothing, it wrongly grew the conductor in 11 (4 with that crowding), and nothing in 14. With O₂ or O₃ as the only co-reactant, all 12 processes of Co, Cu, Ni and W really gave oxides, but it gave the metal in 7. It was off by a mean 122 K (23% of the absolute temperature; +89 K with its sign) in 11 lowest reported temperatures of growth, most of all on the nitrides, against 79 K for guessing their median. In 11 temperatures of decomposition, many only bounds and none on Cu or Ni, it was off by 264 K (51%; +264 K), or 135 K (26%; +84 K) with graphite, against 66 K. Those figures count as 650 °C the 2 that didn't grow below that, and the 7 that didn't decompose (1 with graphite)."], "members": [{"member": "NiAl(100)", "note": "For this halide the functionals may err downhill. rev-vdW-DF2's enthalpy of NiCl2(g) → Ni(s) + Cl2(g) at 25 °C is 0.29 eV, 63% under CCSD(T)'s 0.78 (which uses the metal's measured sublimation), and optB88-vdW's is near it. So their growth, above all by the precursor alone, may be false or begin too cold. Any metal from the precursor by itself grows at this compound face's rates, though it would soon cover the face, so such growth may be false. In rev-vdW-DF2 NiCl2's dose is over 10,000 times its vapour pressure at 50 to 275 °C, so it would probably just condense there. The model doesn't let it, so any growth there may be false.", "rev-vdW-DF2": 523.0, "r²SCAN+rVV10": 923.0, "optB88-vdW": 573.0, "RPBE": 898.0}, {"member": "NiAl(110)", "note": "For this halide the functionals may err downhill. rev-vdW-DF2's enthalpy of NiCl2(g) → Ni(s) + Cl2(g) at 25 °C is 0.29 eV, 63% under CCSD(T)'s 0.78 (which uses the metal's measured sublimation), and optB88-vdW's is near it. So their growth, above all by the precursor alone, may be false or begin too cold. Any metal from the precursor by itself grows at this compound face's rates, though it would soon cover the face, so such growth may be false. In rev-vdW-DF2 NiCl2's dose is over 10,000 times its vapour pressure at 50 to 275 °C, so it would probably just condense there. The model doesn't let it, so any growth there may be false.", "rev-vdW-DF2": 623.0, "r²SCAN+rVV10": 923.0, "optB88-vdW": 648.0, "RPBE": 923.0}, {"member": "Ni₂Al₃(10-11)", "note": "For this halide the functionals may err downhill. rev-vdW-DF2's enthalpy of NiCl2(g) → Ni(s) + Cl2(g) at 25 °C is 0.29 eV, 63% under CCSD(T)'s 0.78 (which uses the metal's measured sublimation), and optB88-vdW's is near it. So their growth, above all by the precursor alone, may be false or begin too cold. Any metal from the precursor by itself grows at this compound face's rates, though it would soon cover the face, so such growth may be false. In rev-vdW-DF2 NiCl2's dose is over 10,000 times its vapour pressure at 50 to 275 °C, so it would probably just condense there. The model doesn't let it, so any growth there may be false.", "rev-vdW-DF2": 473.0, "r²SCAN+rVV10": 923.0, "optB88-vdW": 573.0, "RPBE": 898.0}], "agreement": {"all methods but RPBE": {"on_each_member's_sign": {"agree": 3, "disagree": 0}, "on_each_pair's_order": {"agree": 0, "disagree": 0, "too_close_to_tell": 3}}, "all methods": {"on_each_member's_sign": {"agree": 3, "disagree": 0}, "on_each_pair's_order": {"agree": 0, "disagree": 0, "too_close_to_tell": 3}}, "r²SCAN+rVV10 against rev-vdW-DF2": {"on_each_member's_sign": {"agree": 3, "disagree": 0}, "on_each_pair's_order": {"agree": 0, "disagree": 0, "too_close_to_tell": 3}, "mean_difference": 383.0, "mean_absolute_difference_as_percent_of_the_mean_size": 71.0, "mean_absolute_difference_in_changes_between_members_as_percent_of_their_mean_size": 100.0}, "optB88-vdW against rev-vdW-DF2": {"on_each_member's_sign": {"agree": 3, "disagree": 0}, "on_each_pair's_order": {"agree": 2, "disagree": 0, "too_close_to_tell": 1}, "mean_difference": 58.3, "mean_absolute_difference_as_percent_of_the_mean_size": 10.8, "mean_absolute_difference_in_changes_between_members_as_percent_of_their_mean_size": 50.0}, "RPBE against rev-vdW-DF2": {"on_each_member's_sign": {"agree": 3, "disagree": 0}, "on_each_pair's_order": {"agree": 0, "disagree": 0, "too_close_to_tell": 3}, "mean_difference": 367.0, "mean_absolute_difference_as_percent_of_the_mean_size": 67.9, "mean_absolute_difference_in_changes_between_members_as_percent_of_their_mean_size": 83.3}}}, {"quantity": "the width of the film's window of self-limited growth up to 400 °C, in K (25 for each temperature in it)", "methods_and_checks": ["Our own mean-field simulations of thermal ALD on one face of the film, every 25 °C from 50 to 650 °C, with rate constants from plane-wave DFT: rev-vdW-DF2's structures and vibrations, and each functional's single points. Doses are 10 Pa of the precursor for 2 s and 100 Pa of each co-reactant for 10 s. optB88-vdW is close kin to rev-vdW-DF2, and RPBE has no dispersion, which can give a molecule a false barrier to landing. The model has only the film's own surface and buries free carbon only where a quantity says so, so it can miss the decomposition that ends a real window. It assumes that by-products never return, so that an uphill cycle can run, that a dose of Si or B limits itself, and that just one layer of a compound film can react in a cycle, and mixes freely. It also assumes that H and a co-reactant's own species don't crowd the precursor's, though in DFT's layers they do. Many windows rest on that, so a note gives rev-vdW-DF2's value with shared crowding where it differs. Each cycle has its own list of steps, whose choice can change a carbon-bearing precursor's growth hundreds of times, and decide whether there is any. A full layer can jam, since a step's products need their whole size in it, which can give a false lack of growth. Growth can be very sensitive to those sizes: making one residue 7% smaller cut one cycle's a hundredfold, and giving fragments that differ only in H their own sizes, in place of one, moved some onsets by over 200 K, in several functionals alike. Growth counts as the film's where it's near its composition, the precursor doesn't go on depositing with its residues, and no one foreign solid stays favoured, with over one atom a nm² of its foreign elements on the face, through all the doses (in unlimited growth, the precursor's) of the last cycle, or of most of the last ones where they swing. One usually is after some dose, so a real film may be impure. Growth doesn't count as self-limited where a longer dose of the precursor, or of a co-reactant with Al or Zn, was found to raise the deposit steeply, to several layers. All four functionals put every checked deposition from a halide, a carbonyl or RuO4 too far uphill, by about half of its enthalpy's mean size, so a lack of growth, or etching, may be false even where they agree. This model missed our pass mark against published processes (70% of each outcome right, and temperatures within 50 K, better than guessing their median and 75% in order). So did an earlier version, whose cases guided its changes. It ran at its own doses, on flat faces, and is fitted to no case, but wasn't built blind to any. Growth counted, self-limited or not, at any temperature that the paper tried, unless one foreign solid stayed favoured. The figures are rev-vdW-DF2's. Its new cases are too few for a pass. Of 6 processes that grew the metal, it grew it in 3, but all of those are just old cases with one more dose. In 6 that grew an oxide or a nitride, it grew no metal, but nothing else either. For 7 precursors, its temperatures of decomposition were a mean 219 K from the published ones (42% of the absolute temperature; +162 K with its sign), or 120 K (23%; +40 K) if their carbon can become graphite, against 85 K for guessing their median. Many of the published ones are only upper bounds, and one is disputed. On the old cases, which are no test of the changes, it grew the metal in 19 of the 24 that did (RPBE in 4, and rev-vdW-DF2 in 2 if every adsorbate crowds every other), and wrongly in 3 of the 11 that didn't. It was off by 78 K (16%; +58 K) in 18 lowest reported temperatures of growth, against 47 K for guessing, and by 267 K (50%; +255 K) in 8 of decomposition, or 126 K (24%; +37 K) with graphite, against 86 K. Temperatures outside 50 to 650 °C count as those ends, and without graphite 9 of the 15 precursors didn't decompose below 650 °C. Most of the processes that grew the metal burn the ligands of Ru, Rh or Ir, and none confirms the model's growth from a chloride, or of a silicide or an aluminide. The model also missed our pass mark on published processes for Co, Cu, Ni, Pt, W and four nitrides, with no silicide or aluminide among them. They were listed beforehand, but the model was then changed after runs on closely related cycles, and a few weren't calculated. In rev-vdW-DF2 it grew the metal in 13 of 15 that did (7 if every adsorbate crowds every other, and 4 in RPBE), though two of those were only a Cu precursor's own decomposition. The count stayed at 13 until more of nitrogen's steps were added, which made it 14, but that came after these results had been seen, so the gain is no test. It grew the metal in just 2 of 12 more that had been set aside as poorer tests. It grew a conducting nitride in 2 of 10 that did, and only from 450 °C. Of 28 that gave an oxide, another nitride or nothing, it wrongly grew the conductor in 11 (4 with that crowding), and nothing in 14. With O₂ or O₃ as the only co-reactant, all 12 processes of Co, Cu, Ni and W really gave oxides, but it gave the metal in 7. It was off by a mean 122 K (23% of the absolute temperature; +89 K with its sign) in 11 lowest reported temperatures of growth, most of all on the nitrides, against 79 K for guessing their median. In 11 temperatures of decomposition, many only bounds and none on Cu or Ni, it was off by 264 K (51%; +264 K), or 135 K (26%; +84 K) with graphite, against 66 K. Those figures count as 650 °C the 2 that didn't grow below that, and the 7 that didn't decompose (1 with graphite)."], "members": [{"member": "NiAl(100)", "note": "For this halide the functionals may err downhill. rev-vdW-DF2's enthalpy of NiCl2(g) → Ni(s) + Cl2(g) at 25 °C is 0.29 eV, 63% under CCSD(T)'s 0.78 (which uses the metal's measured sublimation), and optB88-vdW's is near it. So their growth, above all by the precursor alone, may be false or begin too cold. Any metal from the precursor by itself grows at this compound face's rates, though it would soon cover the face, so such growth may be false. In rev-vdW-DF2 NiCl2's dose is over 10,000 times its vapour pressure at 50 to 275 °C, so it would probably just condense there. The model doesn't let it, so any growth there may be false. In rev-vdW-DF2 at 200 to 250 and 300 to 400 °C a dose converts or removes nearly all of the main solid in the one layer within reach, so with a deeper reach it might go on. Near or below the simulated amounts of C* and N*, DFT's layers rebuild the face or react, so their saturation is unsure, and a real face may go on reacting.", "rev-vdW-DF2": 0.0, "r²SCAN+rVV10": 0.0, "optB88-vdW": 0.0}, {"member": "NiAl(110)", "note": "For this halide the functionals may err downhill. rev-vdW-DF2's enthalpy of NiCl2(g) → Ni(s) + Cl2(g) at 25 °C is 0.29 eV, 63% under CCSD(T)'s 0.78 (which uses the metal's measured sublimation), and optB88-vdW's is near it. So their growth, above all by the precursor alone, may be false or begin too cold. Any metal from the precursor by itself grows at this compound face's rates, though it would soon cover the face, so such growth may be false. In rev-vdW-DF2 NiCl2's dose is over 10,000 times its vapour pressure at 50 to 275 °C, so it would probably just condense there. The model doesn't let it, so any growth there may be false. At 125 and 175 to 200 °C in r²SCAN+rVV10; 100 °C in optB88-vdW the cycles don't settle, but swing, and their mean is given. Such swings need the model's uniform layer, and may not be real. In rev-vdW-DF2 at 150 and 200 to 400 °C a dose converts or removes nearly all of the main solid in the one layer within reach, so with a deeper reach it might go on.", "rev-vdW-DF2": 0.0, "optB88-vdW": 0.0, "RPBE": 0.0}, {"member": "Ni₂Al₃(10-11)", "note": "For this halide the functionals may err downhill. rev-vdW-DF2's enthalpy of NiCl2(g) → Ni(s) + Cl2(g) at 25 °C is 0.29 eV, 63% under CCSD(T)'s 0.78 (which uses the metal's measured sublimation), and optB88-vdW's is near it. So their growth, above all by the precursor alone, may be false or begin too cold. Any metal from the precursor by itself grows at this compound face's rates, though it would soon cover the face, so such growth may be false. In rev-vdW-DF2 NiCl2's dose is over 10,000 times its vapour pressure at 50 to 275 °C, so it would probably just condense there. The model doesn't let it, so any growth there may be false. At 400 °C in RPBE the cycles don't settle, but swing, and their mean is given. Such swings need the model's uniform layer, and may not be real.", "rev-vdW-DF2": 0.0, "r²SCAN+rVV10": 0.0, "optB88-vdW": 0.0, "RPBE": 0.0}]}]}